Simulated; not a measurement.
{"formula": "CsNa5Au2", "space_group": "Immm", "property": "band gap", "method": {"name": "HSE06, without phonons or spin–orbit coupling, but for the values that name the coupling", "program": "dft", "known_error": "In our tests HSE06 closed several narrow gaps, of up to 0.3 eV, and an optical one of 0.75 eV. A zero can also be false where the real crystal has a lower symmetry."}, "structure": {"cell": {"a": 4.783, "b": 9.312, "c": 11.884}, "sites": [["Cs", "2a", 0, 0, 0], ["Na", "2d", 0.5, 0, 0.5], ["Na", "8l", 0, 0.1808, 0.328], ["Au", "4j", 0.5, 0, 0.2492]], "relaxed_in": "r²SCAN", "starting_structure": "a calculated one from the Alexandria database"}, "values": {"band_gap_eV": 0.0, "band_gap_with_spin_orbit_eV": 0.0}, "ground_state": {"method": "r²SCAN", "program": "dft", "energy_above_hull_meV_per_atom": 12, "band_gap_eV": 0.0, "band_gap_with_spin_orbit_eV": 0.0, "magnetic_order": "none"}, "notes_on_the_results": {"notes": ["The valence and conduction bands overlap, by at least 0.46 eV.", "When HSE06 is made self-consistent with spin–orbit coupling, any gap is still under 0.05 eV."]}, "run_times": {"this_property": ["HSE06 single point with band energies (8 atoms, 81 k-points, bands at 13 k-points): 36 s on 16 vCPUs (Intel Xeon).", "HSE06+SOC single point with band energies (8 atoms, 81 k-points, bands at 3 k-points): 4.2 min on 32 vCPUs (Intel Xeon).", "Together these used 2.4 vCPU-hours."]}}